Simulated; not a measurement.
{"formula": "SrO2", "space_group": "Pnma", "property": "Seebeck coefficient against doping and temperature", "of": {"carriers": "holes"}, "method": {"name": "Boltzmann equation at a constant relaxation time, on r²SCAN's bands with spin–orbit coupling", "program": "The DFT code and BoltzTraP2 26.3.1", "known_error": "In our only tests with gaps over 1 eV in r²SCAN, on three oxides and TiCoSb, whose gaps reach 2.2 eV, it fell short of all 14 measured coefficients, typically by a third. Our checks add no k-points between the lines that a note describes, so a value can occasionally be off by several times what they show, above all where many bands cross near an edge, as in a supercell."}, "notes": ["Each mass is that of one parabolic band with as many holes and the same conductivity or Seebeck coefficient.", "The values without an axis are for grains of all orientations side by side.", "While one sign of carrier conducts, the coefficient depends on how the relaxation time changes with energy, and not on its length. The second set of values has scattering in proportion to the density of states, which in doped crystals missed measurements by more, nearly always falling short, and sometimes had the wrong sign.", "Doping only moves the Fermi level in the static crystal's bands, which is crude at 10²¹ per cm³. Phonon drag and polarons are left out, and whether the crystal can be so doped or so heated isn't calculated.", "The remaining notes are on the crystal's structure and ground state.", "The crystal's structure is within 0.1 Å of space group Immm.", "The gap in r²SCAN is typically 20 to 30% too narrow, by our tests."], "caution": "Some of these results are doubtful; see the notes after them.", "structure": {"cell": {"a": 8.462, "b": 4.896, "c": 4.402}, "sites": [["Sr", "4c", 0.125, 0.25, 0.2427], ["O", "4c", 0.3705, 0.25, 0.574], ["O", "4c", 0.3798, 0.25, 0.9135]], "relaxed_in": "r²SCAN", "starting_structure": "a calculated one from the Materials Project"}, "values": {"net_doping_per_cm3": [1e+18, 1e+19, 1e+20, 1e+21], "seebeck_coefficient_microvolt_per_K": {"300 K": [683, 486, 296, 147], "600 K": [805, 607, 410, 223], "900 K": [855, 657, 459, 264]}, "seebeck_coefficient_with_scattering_by_density_of_states_microvolt_per_K": {"300 K": [580, 383, 193, 61], "600 K": [706, 508, 313, 141], "900 K": [780, 582, 385, 199]}, "seebeck_coefficient_by_axis_microvolt_per_K": {"a": {"300 K": [690, 492, 303, 148], "600 K": [805, 607, 410, 221], "900 K": [853, 655, 457, 262]}, "b": {"300 K": [643, 446, 255, 113], "600 K": [782, 583, 388, 211], "900 K": [857, 659, 461, 272]}, "c": {"300 K": [692, 494, 306, 156], "600 K": [812, 614, 417, 228], "900 K": [856, 658, 460, 264]}}, "conductivity_over_relaxation_time_1e18_per_ohm_m_s": {"300 K": [0.017, 0.17, 1.7, 16], "600 K": [0.014, 0.14, 1.4, 13], "900 K": [0.012, 0.12, 1.2, 11]}, "conductivity_over_relaxation_time_by_axis_1e18_per_ohm_m_s": {"a": {"300 K": [0.021, 0.21, 2.1, 20], "600 K": [0.018, 0.18, 1.8, 17], "900 K": [0.015, 0.15, 1.5, 14]}, "b": {"300 K": [0.0088, 0.088, 0.83, 5.7], "600 K": [0.0053, 0.053, 0.52, 4.5], "900 K": [0.0042, 0.042, 0.42, 4.0]}, "c": {"300 K": [0.022, 0.22, 2.2, 21], "600 K": [0.019, 0.19, 1.9, 19], "900 K": [0.016, 0.16, 1.6, 16]}}, "fermi_level_below_the_valence_band_top_eV": {"300 K": [-0.13, -0.07, -0.01, 0.08], "600 K": [-0.34, -0.22, -0.1, 0.03], "900 K": [-0.58, -0.4, -0.22, -0.03]}, "conductivity_mass_in_electron_masses": {"300 K": [1.6, 1.6, 1.6, 1.8], "600 K": [2.0, 2.0, 2.0, 2.1], "900 K": [2.4, 2.4, 2.4, 2.5]}, "seebeck_mass_in_electron_masses": {"300 K": [4.3, 4.4, 4.6, 5.9], "600 K": [5.6, 5.6, 5.6, 5.8], "900 K": [5.5, 5.5, 5.5, 5.5]}, "highest_power_factor_over_relaxation_time_1e10_W_per_m_K2_s": {"300 K": 34, "600 K": 66, "900 K": 79}, "doping_at_that_power_factor_per_cm3": {"300 K": 1e+21, "600 K": 1e+21, "900 K": 1e+21}, "seebeck_coefficient_at_that_power_factor_microvolt_per_K": {"300 K": 147, "600 K": 223, "900 K": 264}, "gap_of_these_bands_eV": 2.74}, "ground_state": {"method": "r²SCAN", "program": "dft", "energy_above_hull_meV_per_atom": 23, "magnetic_order": "none"}, "notes_on_the_results": {"notes": ["The bands have a gap of 2.74 eV, against a gap of 2.74 eV without spin–orbit coupling.", "Within 0.3 eV of their top, the valence bands have maxima at the zone-boundary point k = (0, 0.5, 0) (one valley, shared by 2 bands) and at a point near k = (0, 0, 0.42) (2 valleys, 0.06 eV lower). Here k is in the reciprocal axes of the conventional cell. Valleys with a barrier of under 15 meV between them count as one. Where two bands cross, the interpolation can make the crossing look like a valley.", "The sums count the calculated bands' states within 1.2 eV of the band edges, with BoltzTraP2's limit on the Fermi function's argument (fd._FD_XMAX) set to 60. For the second set, our script finds the mean squared velocity at each energy in bins of 0.005 meV, on up to eight randomly shifted k-meshes.", "BoltzTraP2 interpolated the bands from 966 k-points that symmetry leaves distinct, and misses further points near the edges by about 2 meV. The crystal's lattice planes lie up to 8.5 Å apart, so each k-point near a band edge was put on a line of 12 across the zone, at right angles to those planes. As a check, the sums were repeated with lines of half as many, and with a Fourier series that is smoother from one line to the next, each time with other random shifts. That changes the given tables of Seebeck coefficients and conductivities by 3% or less, with a coefficient's size taken as at least 86 μV/K and at most 500.", "The highest power factor is sought among the dopings of 10¹⁷ to 10²¹ per cm³ that give the coefficient the carriers' own sign, and leave the Fermi level within 0.5 eV of the gap. At 300, 600 and 900 K it is still rising at one of those limits.", "The remaining notes are on the crystal's structure and ground state.", "The crystal's relaxation moved far from the starting structure.", "The crystal lies 23 meV per atom above another structure of this formula, one from OQMD in space group C2/c.", "Another structure of this formula, a measured one (COD 1010114) in space group I4/mmm, lies 13 meV per atom below the crystal."]}, "run_times": {"this_property": ["r²SCAN+SOC single point with band energies, 6 runs (12 atoms, 48 k-points): from 20 s (bands at 50 k-points) to 4.9 min (bands at 209 k-points) on 16 vCPUs, summing to 9.2 min.", "BoltzTraP2, band interpolation and Boltzmann transport, 3 runs (12 atoms, 12 bands): from 19 s to 21 s (both of those: 966 irreducible k-points) on 4 vCPUs (AMD EPYC), summing to 60 s.", "BoltzTraP2, band interpolation and search for valleys (12 atoms, 12 bands, 345 irreducible k-points): 3 s on 4 vCPUs (AMD EPYC).", "Together these used 2.5 vCPU-hours."]}}